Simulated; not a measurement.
{"material": "amorphous SiO₂/largely crystalline HfO₂ with an oxide layer of 50% Mo and 50% P", "family": "dipole layers between amorphous silica and largely crystalline hafnia", "design": {"dopant": "Mo", "codopant": "P", "share": 50}, "added_cations_1e14_per_cm2": {"Mo": 3.63, "P": 3.63}, "method": "Learned potentials made this structure. NEP89 quenched the two films, and PET-MAD relaxed them, and then, with every mass set to 25 u, melted the middle of the stack at 5000 K, held it at 3200 K for 4.5 ps, cooled it to 1400 K in 9 ps and then to 100 K, and relaxed it. r²SCAN at 500 eV (PAW, Γ point, dipole correction) then relaxed it for up to 12 steps, towards 0.12 eV/Å. Atoms tagged 0 stayed where the potentials put them, and those tagged 2 moved as one body. The undoped stacks' and crystalline oxides' values were calculated beforehand in the DFT code, with the same PAW files. A threshold shift is the vacuum step of a blank, which is the same stack with a layer of HfO₂, less this stack's. In trials with P alone, no chain of bonds joined the silica to the hafnia in 3 of 16 cells. The shift of such a cell is that of two separate faces with the oxide between them, and not of a bonded gate stack.", "check_against_measurements": "This method missed its check: for six elements, differences between mean shifts were 0.32 V off, where 0.25 was allowed and predicting no change gives 0.44. That supports a large change's direction, and not its size. The other quantities are unchecked. No measured shift was compared for Mo. No measured shift was compared for P.", "limits": "There is no silicon channel, gate metal or fixed charge, and the layer was put at the interface by hand. The potentials have no explicit long-range electrostatics. PET-MAD's energies favour large dipoles more than r²SCAN's do, so it probably exaggerates differences between layers. The slab's free faces can set its gap. The melt's height is fixed by an assumed volume for each oxide, which the added thickness mostly repeats.", "note": "This is one small glass. Its step scatters from glass to glass by 0.6 to 1.2 V, depending on the layer, so only the mean of many is a prediction. A state's shares are as the DFT code divides it among the atoms, and another division would give other shares.", "zero_of_the_shifts": "The blank only adds HfO₂ to HfO₂, which should shift nothing, yet its vacuum step lies 0.26 ± 0.05 V from that of the stack with no layer, for an unknown cause. So the zero of these shifts is unsure by about that much, and those from the blank were mostly more negative than the measured ones.", "threshold_shift_of_all_cells_V": {"mean": -0.335, "standard_error": 0.084, "cells": 124, "mean_from_the_stack_with_no_layer": -0.061}, "r2SCAN": {"vacuum_step_hafnia_less_silica_eV": 0.822, "slab_gap_eV": 2.53, "highest_filled_state_shares": {"O": 0.96, "Si": 0.0, "Hf": 0.04, "Mo": 0.0, "P": 0.0}, "lowest_empty_state_shares": {"O": 0.4, "Si": 0.0, "Hf": 0.06, "Mo": 0.55, "P": 0.0}, "threshold_shift_V": -2.683, "largest_force_left_eV_per_angstrom": 0.361, "dopants": {"Mo": {"effective_coordination_number": 4.23, "oxygen_bond_angstrom": 1.807, "share_of_its_oxygens_on_Si": 0.11, "share_of_its_oxygens_on_Hf": 0.74}, "P": {"effective_coordination_number": 3.81, "oxygen_bond_angstrom": 1.533, "share_of_its_oxygens_on_Si": 0.4, "share_of_its_oxygens_on_Hf": 0.33}}, "Si_O_Si_bridges": 43, "oxygens_on_one_Si": 9, "O_O_bonds": 0}, "structure_from_the_learned_potentials": {"cell_angstrom": [10.5, 10.5, 31.0], "elements": "O O O O Si O Si O O O O O Si O O Si Si Si O Si Si O O O Si O Si O O Si O O O Si O O O O O Si Si O O Si O O O O O Si Si O O O O O O Si Si O Si O O O Si Si O O Si O O Si O Hf Hf O O O O O O O O O O O O Hf O O Hf Hf O O O Hf Hf O O Hf O Hf Hf O Hf Hf Hf Hf O O Hf O Hf O O O O O O O O O O Hf O O O O Hf Hf Hf Hf O O O O Hf O Hf O O Hf O O Mo O O O P P O O O O P Mo O O O O O O Mo O P O O O O O O Mo O O", "tags": "010011110010000101000110111100010010000011101100100010111111000110101101212112222211122112221222111211121121112222121111211121222112122222212111111111111111111111111111111111", "positions_angstrom": [[7.958, 3.794, 7.849], [6.418, 8.828, 10.174], [5.118, 6.359, 5.549], [9.864, 5.05, 6.298], [2.864, 9.823, 9.662], [0.85, 2.953, 10.072], [4.385, 3.822, 10.438], [7.541, 8.545, 12.636], [9.252, 0.925, 8.0], [0.346, 1.408, 5.867], [5.359, 3.01, 13.506], [6.62, 9.999, 7.863], [1.799, 3.466, 8.811], [5.679, 4.941, 7.638], [5.818, 0.955, 5.69], [1.436, 8.074, 11.617], [1.825, 1.175, 6.545], [6.897, 7.809, 11.354], [1.164, 7.209, 6.756], [4.845, 2.131, 6.24], [5.746, 4.946, 6.005], [5.933, 3.749, 9.892], [7.59, 2.702, 12.097], [1.703, 10.051, 6.55], [1.073, 1.456, 10.606], [5.501, 6.998, 11.584], [7.323, 3.579, 16.201], [5.975, 3.046, 16.976], [5.318, 7.782, 7.878], [0.31, 5.913, 7.33], [3.46, 8.271, 6.204], [4.135, 2.529, 11.423], [8.858, 8.914, 9.029], [5.643, 9.071, 8.812], [2.459, 9.173, 11.052], [2.117, 8.838, 8.629], [7.311, 4.863, 5.54], [4.976, 3.59, 5.489], [1.847, 2.175, 7.833], [2.095, 8.552, 7.03], [9.411, 7.461, 9.671], [0.411, 9.045, 12.564], [7.864, 0.813, 10.179], [9.296, 1.217, 6.371], [7.106, 9.074, 19.275], [3.314, 3.736, 9.244], [4.357, 10.012, 9.13], [9.771, 6.56, 8.355], [8.151, 6.978, 10.589], [6.4, 3.652, 8.322], [5.002, 7.804, 6.278], [8.697, 2.614, 5.795], [0.31, 7.515, 10.56], [8.28, 0.032, 5.821], [10.314, 0.239, 10.355], [8.831, 0.396, 12.58], [3.964, 5.099, 11.288], [8.942, 0.014, 9.275], [7.581, 1.119, 11.744], [2.523, 7.007, 12.204], [6.719, 10.214, 6.226], [3.318, 1.574, 5.967], [5.481, 2.404, 7.751], [0.898, 1.212, 12.205], [10.325, 10.481, 12.156], [8.514, 4.124, 6.352], [2.341, 0.841, 9.875], [6.064, 8.851, 5.601], [6.889, 3.518, 13.319], [7.685, 3.185, 14.648], [1.253, 4.799, 8.062], [4.095, 6.432, 12.19], [6.277, 2.377, 23.688], [6.491, 9.42, 21.356], [7.742, 2.375, 25.08], [8.679, 0.075, 15.635], [7.835, 7.786, 21.47], [1.024, 5.878, 23.691], [1.024, 9.382, 23.687], [1.026, 2.381, 23.697], [9.0, 9.391, 23.49], [3.788, 7.631, 25.446], [7.847, 0.406, 21.164], [5.436, 6.497, 19.934], [2.914, 6.234, 19.773], [6.594, 4.123, 25.51], [3.751, 9.392, 23.491], [9.496, 0.76, 20.122], [6.672, 8.917, 16.545], [3.786, 4.129, 25.457], [5.164, 7.626, 23.981], [7.746, 5.874, 25.079], [0.443, 5.95, 16.226], [1.349, 7.63, 25.5], [9.002, 2.378, 23.498], [5.158, 0.628, 23.98], [1.355, 2.363, 17.848], [6.78, 5.154, 13.156], [3.154, 2.835, 17.021], [10.408, 0.63, 23.982], [2.998, 2.366, 19.443], [9.423, 7.414, 20.25], [1.338, 9.342, 21.425], [6.599, 7.625, 25.506], [1.688, 5.763, 21.518], [3.306, 0.268, 19.342], [7.746, 9.379, 25.076], [1.856, 2.403, 21.467], [0.206, 0.617, 21.873], [10.229, 9.316, 20.107], [2.496, 5.878, 25.076], [6.273, 9.377, 23.691], [2.495, 2.379, 25.085], [9.034, 4.129, 25.454], [0.252, 4.071, 21.817], [1.342, 0.628, 25.509], [4.552, 7.927, 18.092], [0.333, 5.937, 20.037], [0.216, 7.589, 21.896], [2.637, 0.512, 21.272], [9.033, 0.627, 25.455], [5.315, 7.663, 21.933], [0.49, 2.236, 19.921], [6.633, 2.264, 21.267], [6.591, 0.628, 25.506], [8.259, 2.335, 16.835], [3.784, 0.63, 25.453], [1.346, 4.132, 25.511], [10.411, 7.63, 23.978], [7.573, 8.979, 14.688], [6.678, 6.014, 21.398], [10.41, 4.127, 23.986], [5.507, 0.669, 21.918], [9.001, 5.88, 23.494], [9.038, 7.632, 25.447], [3.754, 5.875, 23.494], [2.495, 9.382, 25.075], [3.751, 2.382, 23.499], [5.158, 4.124, 23.985], [2.764, 4.128, 21.52], [6.275, 5.873, 23.695], [9.795, 4.115, 19.93], [2.758, 7.604, 21.815], [1.736, 0.438, 18.238], [5.782, 9.17, 18.04], [2.474, 8.869, 19.742], [5.564, 2.318, 19.615], [4.455, 5.996, 13.739], [5.909, 5.877, 14.329], [5.177, 10.383, 13.143], [6.1, 0.542, 12.018], [8.399, 2.657, 20.28], [6.055, 4.133, 21.844], [0.068, 3.909, 18.149], [9.176, 1.095, 16.687], [3.923, 7.551, 20.328], [5.969, 4.947, 15.497], [6.404, 7.264, 14.577], [4.014, 0.968, 13.337], [9.161, 0.504, 18.117], [8.205, 4.905, 16.674], [4.553, 9.128, 12.744], [9.371, 6.365, 16.611], [4.49, 4.72, 18.513], [3.968, 2.52, 13.003], [2.8, 3.193, 13.527], [8.274, 5.54, 20.252], [9.302, 7.233, 18.159], [0.091, 1.592, 16.364], [6.076, 10.383, 14.371], [4.827, 9.368, 20.134], [4.568, 3.105, 18.186], [4.881, 0.238, 17.905], [8.952, 7.583, 15.358]]}, "structure_after_r2SCAN": {"cell_angstrom": [10.5, 10.5, 31.0], "elements": "O O O O Si O Si O O O O O Si O O Si Si Si O Si Si O O O Si O Si O O Si O O O Si O O O O O Si Si O O Si O O O O O Si Si O O O O O O Si Si O Si O O O Si Si O O Si O O Si O Hf Hf O O O O O O O O O O O O Hf O O Hf Hf O O O Hf Hf O O Hf O Hf Hf O Hf Hf Hf Hf O O Hf O Hf O O O O O O O O O O Hf O O O O Hf Hf Hf Hf O O O O Hf O Hf O O Hf O O Mo O O O P P O O O O P Mo O O O O O O Mo O P O O O O O O Mo O O", "tags": "010011110010000101000110111100010010000011101100100010111111000110101101212112222211122112221222111211121121112222121111211121222112122222212111111111111111111111111111111111", "positions_angstrom": [[7.958, 3.794, 7.849], [6.379, 8.712, 10.166], [5.118, 6.359, 5.549], [9.864, 5.05, 6.298], [2.864, 9.816, 9.678], [0.832, 2.93, 10.054], [4.408, 3.674, 10.483], [7.563, 8.224, 12.596], [9.252, 0.925, 8.0], [0.346, 1.408, 5.867], [5.241, 2.669, 13.683], [6.62, 9.999, 7.863], [1.799, 3.466, 8.811], [5.679, 4.941, 7.638], [5.818, 0.955, 5.69], [1.447, 8.025, 11.589], [1.825, 1.175, 6.545], [6.866, 7.611, 11.289], [1.164, 7.209, 6.756], [4.845, 2.131, 6.24], [5.746, 4.946, 6.005], [5.94, 3.72, 9.882], [7.408, 2.523, 12.167], [1.703, 10.051, 6.55], [1.04, 1.439, 10.622], [5.506, 6.73, 11.459], [7.632, 2.71, 16.318], [6.252, 2.309, 17.025], [5.318, 7.782, 7.878], [0.31, 5.913, 7.33], [3.46, 8.271, 6.204], [4.32, 2.31, 11.403], [8.858, 8.914, 9.029], [5.643, 9.071, 8.812], [2.477, 9.14, 11.055], [2.117, 8.838, 8.629], [7.311, 4.863, 5.54], [4.976, 3.59, 5.489], [1.847, 2.175, 7.833], [2.095, 8.552, 7.03], [9.394, 7.447, 9.658], [0.439, 8.983, 12.553], [7.829, 0.769, 10.175], [9.296, 1.217, 6.371], [7.342, 8.227, 19.315], [3.318, 3.65, 9.28], [4.357, 10.012, 9.13], [9.771, 6.56, 8.355], [8.125, 6.858, 10.466], [6.4, 3.652, 8.322], [5.002, 7.804, 6.278], [8.697, 2.614, 5.795], [0.292, 7.516, 10.531], [8.28, 0.032, 5.821], [10.301, 0.211, 10.335], [8.803, 0.252, 12.543], [3.909, 4.885, 11.376], [8.936, 0.011, 9.282], [7.523, 0.964, 11.764], [2.513, 6.903, 12.073], [6.719, 10.214, 6.226], [3.318, 1.574, 5.967], [5.481, 2.404, 7.751], [0.841, 1.165, 12.206], [10.315, 10.408, 12.172], [8.514, 4.124, 6.352], [2.313, 0.822, 9.89], [6.064, 8.851, 5.601], [6.746, 3.243, 13.486], [7.626, 2.737, 14.7], [1.253, 4.799, 8.062], [4.081, 6.296, 12.163], [6.418, 1.399, 23.703], [6.669, 8.458, 21.336], [7.883, 1.396, 25.096], [9.092, -0.682, 15.459], [7.965, 6.797, 21.482], [1.165, 4.899, 23.706], [1.166, 8.404, 23.703], [1.168, 1.402, 23.713], [9.141, 8.412, 23.506], [3.929, 6.653, 25.462], [8.044, -0.562, 21.216], [5.582, 5.656, 19.901], [3.066, 5.276, 19.861], [6.735, 3.144, 25.525], [3.892, 8.413, 23.507], [9.669, -0.202, 20.123], [7.026, 8.643, 16.581], [3.928, 3.151, 25.473], [5.305, 6.647, 23.997], [7.888, 4.896, 25.095], [0.415, 5.194, 16.122], [1.49, 6.652, 25.515], [9.144, 1.4, 23.514], [5.299, -0.351, 23.995], [1.625, 1.43, 17.95], [6.605, 4.86, 13.348], [3.414, 1.888, 17.091], [10.549, -0.348, 23.998], [3.242, 1.381, 19.516], [9.554, 6.453, 20.258], [1.459, 8.372, 21.466], [6.741, 6.647, 25.521], [1.811, 4.8, 21.552], [3.465, -0.702, 19.423], [7.888, 8.401, 25.092], [2.004, 1.442, 21.554], [0.325, -0.351, 21.885], [10.383, 8.352, 20.111], [2.638, 4.899, 25.092], [6.415, 8.398, 23.707], [2.636, 1.4, 25.1], [9.175, 3.151, 25.469], [0.392, 3.105, 21.835], [1.484, -0.351, 25.524], [5.033, 7.131, 17.735], [0.467, 4.982, 20.04], [0.333, 6.615, 21.905], [2.762, -0.472, 21.337], [9.175, -0.352, 25.47], [5.433, 6.701, 21.949], [0.683, 1.28, 19.963], [6.852, 1.287, 21.349], [6.732, -0.351, 25.521], [8.631, 1.481, 16.641], [3.926, -0.348, 25.469], [1.487, 3.153, 25.527], [10.553, 6.652, 23.993], [7.662, 8.466, 14.682], [6.801, 5.046, 21.356], [10.552, 3.149, 24.001], [5.666, -0.308, 21.9], [9.142, 4.902, 23.509], [9.18, 6.653, 25.462], [3.895, 4.897, 23.509], [2.637, 8.404, 25.09], [3.893, 1.404, 23.515], [5.3, 3.146, 24.0], [2.899, 3.166, 21.57], [6.416, 4.895, 23.71], [9.96, 3.152, 19.929], [2.873, 6.644, 21.922], [1.911, -0.518, 18.31], [6.039, 8.46, 18.04], [2.638, 7.877, 19.807], [5.847, 1.411, 19.652], [4.316, 5.905, 13.719], [5.675, 5.627, 14.48], [5.237, 10.026, 13.154], [6.126, 0.221, 12.024], [8.588, 1.678, 20.295], [6.233, 3.167, 21.86], [0.27, 2.923, 18.169], [9.56, 0.232, 16.611], [4.039, 6.606, 20.44], [5.556, 4.753, 15.643], [6.282, 6.998, 14.634], [4.044, 0.607, 13.263], [9.427, -0.345, 18.027], [8.295, 4.135, 16.762], [4.609, 8.777, 12.719], [9.373, 5.657, 16.557], [4.636, 3.726, 18.695], [3.967, 2.167, 12.963], [2.708, 2.776, 13.325], [8.407, 4.579, 20.221], [9.412, 6.434, 18.142], [0.475, 0.714, 16.341], [6.148, 9.99, 14.366], [5.001, 8.355, 20.059], [4.818, 2.146, 18.261], [5.002, -0.53, 18.011], [8.871, 6.856, 15.308]]}, "run_times": ["melt and quench of 2 cells with the learned potential PET-MAD, 64 runs (174 atoms): 2,265 to 5,448 s each on 4 vCPUs (AMD EPYC, Intel Xeon).", "r²SCAN relaxation, 127 runs (174 atoms): 117 to 1,138 s each on 16 vCPUs (AMD EPYC, Intel Xeon).", "HSE06 single point, 4 runs (174 atoms): 547 to 857 s each on 16 vCPUs (AMD EPYC)."]}